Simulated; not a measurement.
{"formula": "HfZrCuSi4", "space_group": "Cmcm", "property": "relaxed structure and formation energy", "method": {"name": "r²SCAN", "program": "dft", "known_error": "On alloys and other crystals with few anions or none in our tests, it missed measured formation enthalpies by 0.05 eV per atom and volumes by 1.5% on average. Its competing phases and elements may have used any of our builds. Put on one zero, their energies agreed within 0.13 meV per atom in nine of ten, but about one magnetic run in fifty ended in another state."}, "notes": ["A learned potential took the relaxation's first steps, and DFT finished it. No distortion of lower symmetry was looked for, except any that an order of spins or orbitals brings, so the crystal may be unstable against one.", "The values with spin–orbit coupling rest on a further run, with no atom moved. All the others leave it out.", "The hull is built from a list of measured and predicted phases of these elements, in the same method. Most of those were relaxed by a learned potential and then loosely by DFT, which in a few left the potential's cell as it was.", "In our tests the cohesive energies of 22 transition metals missed by 0.4 eV per atom on average, and a compound carries its elements' errors in proportion.", "The states at the Fermi level are averaged over about 0.1 eV.", "A label such as Si1 counts that element's sites, in the structure's order.", "The formation energy is relative to hcp Hf, ω-Zr (lower in r²SCAN than its usual form), fcc Cu and diamond Si.", "Our list of phases has no other structure of this formula, so none was compared."], "values": {"formation_energy_eV_per_atom": -0.558, "energy_above_hull_meV_per_atom": 7, "cohesive_energy_eV_per_atom": 5.5, "band_gap_eV": 0.0, "states_at_fermi_level_per_eV_per_atom": 0.25, "unenhanced_sommerfeld_coefficient_mJ_per_K2_per_mol_of_atoms": 0.6, "density_g_per_cm3": 6.71, "volume_Å3_per_atom": 15.74, "magnetic_order": "none", "formation_energy_with_spin_orbit_eV_per_atom": -0.558, "band_gap_with_spin_orbit_eV": 0.0, "states_at_fermi_level_with_spin_orbit_per_eV_per_atom": 0.25, "dimensions_of_bonding": 3, "is_polar": false, "nearest_neighbours_Å": {"Cu–Si": 2.38, "Si–Si": 2.41, "Hf–Si": 2.69, "Zr–Si": 2.75}, "neighbours": {"Hf": "10 Si (4 at 2.69, 4 at 2.81 and 2 at 2.94 Å) and 2 Hf at 3.53 Å", "Zr": "8 Si (4 at 2.75 and 4 at 2.80 Å) and 4 Cu at 3.04 Å", "Cu": "4 Si at 2.38 Å, 4 Cu at 2.60 Å and 4 Zr at 3.04 Å [cuboctahedron]", "Si1": "4 Cu at 2.38 Å and 4 Zr at 2.75 Å", "Si2": "2 Si at 2.41 Å (99° apart) and 6 Hf (4 at 2.69 and 2 at 2.94 Å)", "Si3 and Si4": "4 Si at 2.60 Å, 2 Zr at 2.80 Å and 2 Hf at 2.81 Å"}, "shortest_distances_of_other_pairs_Å": {"Zr–Zr": 3.67}, "lowest_mixture_of_other_formulas": [{"formula": "Zr3Cu4Si6", "space_group": "I4/mmm", "share_of_atoms": 0.348, "formation_energy_eV_per_atom": -0.538, "structure_is_from": "the Materials Project"}, {"formula": "Hf4CuSi4", "space_group": "C2/m", "share_of_atoms": 0.321, "formation_energy_eV_per_atom": -0.793, "structure_is_from": "the Materials Project"}, {"formula": "ZrSi2", "space_group": "Cmcm", "share_of_atoms": 0.188, "formation_energy_eV_per_atom": -0.658, "structure_is_from": "the Materials Project"}, {"formula": "Si", "share_of_atoms": 0.143}], "energy_above_that_mixture_meV_per_atom": 7}, "structure": {"cell": {"a": 3.676, "b": 32.714, "c": 3.666}, "sites": [["Hf", "4c", 0, 0.0461, 0.25], ["Zr", "4c", 0, 0.3242, 0.25], ["Cu", "4c", 0, 0.75, 0.25], ["Si", "4c", 0, 0.2038, 0.25], ["Si", "4c", 0, 0.476, 0.25], ["Si", "4c", 0, 0.6111, 0.25], ["Si", "4c", 0, 0.8887, 0.25]], "relaxed_in": "r²SCAN", "before_relaxation": {"source": "a calculated one, made by putting other elements into a structure from the Materials Project or the Crystallography Open Database and relaxing it with the learned potential PET-OMat", "space_group": "Cmcm", "cell": {"a": 3.709, "b": 32.637, "c": 3.684}, "sites": [["Hf", "4c", 0, 0.0467, 0.25], ["Zr", "4c", 0, 0.324, 0.25], ["Cu", "4c", 0, 0.7499, 0.25], ["Si", "4c", 0, 0.2021, 0.25], ["Si", "4c", 0, 0.4757, 0.25], ["Si", "4c", 0, 0.6113, 0.25], ["Si", "4c", 0, 0.8885, 0.25]]}}, "notes_on_the_results": {"notes": ["No lower state came from starting with parallel or opposed spins."]}, "run_times": {"relaxation_and_ground_state": ["The learned potential PET-MAD, first guess at the structure, which DFT may not use (14 atoms): 12 s on 4 vCPUs (AMD EPYC).", "r²SCAN single point, 5 runs (14 atoms): from 11 s (160 k-points, light settings) to 20 s (63 k-points, spin-polarised) on 4 vCPUs (AMD EPYC), summing to 76 s.", "r²SCAN single point, 9 runs: from 7 s (14 atoms, 160 k-points, spin-polarised, light settings) to 33 s (28 atoms, 98 k-points, spin-polarised, light settings) on 16 vCPUs (AMD EPYC), summing to 2.6 min.", "r²SCAN relaxation (14 atoms, 180 k-points, 5 steps): 14 s on 16 vCPUs (AMD EPYC).", "r²SCAN single point with band energies (14 atoms, 216 k-points, bands at 189 k-points): 16 s on 16 vCPUs (AMD EPYC).", "r²SCAN single point with density of states (14 atoms, 104 k-points, 832-point k-mesh for the density of states): 18 s on 16 vCPUs (AMD EPYC).", "r²SCAN+SOC single point with density of states (14 atoms, 104 k-points, 832-point k-mesh for the density of states): 68 s on 16 vCPUs (AMD EPYC).", "Together these used 79 vCPU-minutes."]}}